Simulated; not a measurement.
{"material": "amorphous La₅₄Hf₄₆ oxynitride with 15% N", "nominal_atomic_percent": {"Hf": 17.63, "La": 20.7, "N": 9.25, "O": 52.42}, "how_its_cells_were_made": "The learned potential PET-MAD-S 1.6 cooled 6 melts of about 100 atoms (starting temperature 4400 to 4500 K) at 97 to 99 K/ps, with its pressure corrected to DFT's, to 45% of their starting temperature, and then to 300 K in a few ps. VASP, in r²SCAN+rVV10 without spin, then relaxed each glass's atoms and volume at 0 K. Springs kept the hot anions from pairing. So fast a quench leaves more disorder than a real glass has, and the composition may really crystallise or unmix.", "cell": "Number 4 of 6. One cell's values scatter about the glass's.", "atoms_in_the_cell": {"Hf": 18, "La": 21, "N": 9, "O": 54}, "structure": {"method": "A learned potential's quench, last relaxed in r²SCAN+rVV10 by our DFT code.", "cubic_cell_side_angstrom": 11.637, "positions_angstrom": {"Hf": [[7.64, 5.81, 6.19], [10.22, 9.24, 9.64], [4.01, 10.29, 9.63], [8.03, 2.47, 0.53], [6.68, 8.38, 3.52], [10.71, 0.69, 7.15], [10.17, 0.1, 0.52], [0.83, 10.8, 4.1], [0.7, 5.59, 3.75], [8.15, 2.27, 6.1], [3.72, 7.31, 10.63], [10.45, 3.64, 8.65], [10.73, 6.17, 6.56], [3.06, 2.36, 4.43], [6.0, 0.26, 6.32], [5.78, 6.77, 8.44], [2.82, 4.58, 1.47], [8.91, 6.42, 9.28]], "La": [[11.47, 5.71, 11.41], [8.99, 5.4, 3.19], [2.01, 4.48, 7.37], [4.77, 1.1, 0.51], [4.21, 5.96, 4.6], [0.73, 9.1, 6.81], [8.72, 9.15, 6.47], [1.65, 2.53, 10.51], [7.04, 9.18, 0.13], [6.31, 5.64, 0.51], [6.16, 3.14, 3.37], [5.3, 3.4, 8.95], [0.04, 2.3, 2.62], [1.61, 10.81, 0.45], [8.3, 0.01, 3.29], [4.41, 11.03, 3.59], [10.32, 8.78, 2.75], [2.55, 0.87, 7.47], [7.47, 0.37, 9.27], [3.05, 8.25, 2.01], [4.18, 9.03, 6.56]], "N": [[9.6, 4.73, 10.22], [10.53, 7.68, 8.03], [9.33, 6.67, 5.22], [7.68, 4.14, 1.6], [0.94, 6.42, 5.59], [7.44, 7.44, 7.46], [4.65, 8.39, 9.1], [6.94, 1.27, 4.78], [3.14, 2.86, 8.61]], "O": [[8.37, 9.32, 4.12], [10.9, 4.19, 3.73], [9.95, 7.55, 10.72], [6.24, 4.97, 7.51], [4.25, 6.77, 6.85], [2.5, 10.04, 8.06], [7.55, 7.42, 1.97], [2.42, 6.26, 2.91], [2.46, 9.84, 4.92], [6.57, 6.45, 4.52], [8.94, 10.27, 1.2], [7.86, 11.29, 7.06], [4.34, 1.7, 2.86], [1.92, 2.65, 6.01], [4.07, 0.81, 5.58], [9.07, 1.09, 10.85], [5.69, 10.89, 10.72], [6.52, 2.32, 10.75], [11.11, 6.56, 2.38], [4.72, 4.96, 2.17], [0.62, 4.41, 9.51], [3.65, 10.74, 1.5], [11.16, 10.28, 11.03], [1.07, 9.43, 2.47], [10.55, 10.48, 7.96], [7.15, 6.79, 10.17], [4.72, 5.64, 9.95], [0.63, 11.58, 6.12], [4.92, 11.21, 8.0], [4.95, 7.7, 0.46], [10.92, 11.34, 2.72], [4.62, 8.23, 3.73], [0.33, 1.12, 0.45], [9.12, 5.1, 7.62], [9.25, 2.09, 7.92], [0.15, 1.77, 8.47], [5.93, 10.04, 5.38], [2.42, 6.2, 0.19], [2.97, 0.3, 10.44], [11.36, 4.26, 7.0], [9.75, 1.23, 5.41], [0.87, 3.96, 0.92], [2.7, 9.04, 10.93], [3.52, 3.15, 0.25], [6.87, 1.37, 1.69], [7.93, 3.97, 5.07], [8.38, 9.81, 9.78], [4.44, 3.73, 4.95], [2.03, 3.81, 3.31], [11.08, 9.48, 4.91], [6.55, 1.92, 7.47], [6.35, 10.03, 2.4], [9.51, 1.68, 1.75], [1.78, 0.87, 3.55]]}}, "density": {"method": "The volume that VASP's r²SCAN+rVV10 gave after the learned potential's quench.", "known_error": "It was 4% from the measured density (root mean square) in 45 oxide glasses and dense films.", "g_per_cm3": 7.5}, "thermal_conductivity": {"method": "Calculated by the harmonic theory of Allen and Feldman, in r²SCAN+rVV10 without spin, by our plane-wave PAW DFT code. That relaxed the cell's atoms again at its volume, to 0.003 eV/Å, and found its force constants by perturbation theory, at 500 eV and Γ. They were interpolated to 4×4×4 wavevectors, with the long-ranged forces of the Born charges. A mode's diffusivity sums its couplings to the others by the heat flux, and we gave that sum's delta function a Gaussian's standard deviation of 0.9 meV, which is four spacings of the lower half of the modes. The modes have Bose–Einstein statistics, and the structure is frozen at every temperature. Anharmonicity, the long free paths of sound waves, any electrons' heat and a film's interfaces are left out.", "known_error": "It usually reads low, and it failed its check on films. For about 55 bulk oxide glasses at room temperature, it gave a median 0.8 of the measured value, and 0.65 to 1.1 for eight in ten. About a quarter of those were measured as diffusivities, which we multiplied by our own heat capacities. For 19 oxide and nitride films the median was 0.8 too, but that range was 0.5 to 1.6, and it predicted the changes between one laboratory's films no better than assuming none. In–Zn and In–Ga–Zn oxides read 0.45 to 0.75, and no oxide of Hf or Zr could be checked. Other temperatures are nearly unchecked, and the cold values can be much lower still, as Si₃N₄'s was at 100 K.", "at_300_k_w_per_m_k": 0.69, "along_x_y_and_z_at_300_k_w_per_m_k": [0.683, 0.69, 0.698], "by_temperature_w_per_m_k": {"100 K": 0.377, "150 K": 0.501, "200 K": 0.589, "250 K": 0.649, "300 K": 0.69, "400 K": 0.74, "500 K": 0.766, "600 K": 0.782}}, "dielectric_response": {"method": "Perturbation theory in r²SCAN+rVV10 by our DFT code, on a shifted 2×2×2 mesh, with the ions' part from the harmonic modes at Γ. One soft mode can dominate that part in a cell.", "known_error": "These weren't themselves checked against measurements. In 356 oxide cells both constants were a median 2% above those of a method in VASP, whose static constant erred by about 25% against measured oxides. That one was 1.6 to 1.8 times too high for five of nine films with much La or Zr, and only 0.4 to 0.6 of the four highest measured constants, those of Nb₂O₅, SrTa₂O₆, LaLuO₃ and a bismuth borate.", "electronic_dielectric_constant": 4.58, "static_dielectric_constant": 20.6, "mean_born_charges_e": {"Hf": 4.59, "La": 4.15, "N": -3.19, "O": -2.61}}, "run_times": ["r²SCAN+rVV10 relaxation, perturbation theory with a field and Allen–Feldman sums in our DFT code (102 atoms): 757 s on 16 vCPUs (AMD EPYC)."]}